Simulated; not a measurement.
{"material": "amorphous SiO₂/largely crystalline HfO₂ with an oxide layer of 75% Nb and 25% Sc", "family": "dipole layers between amorphous silica and largely crystalline hafnia", "design": {"dopant": "Sc", "codopant": "Nb", "share": 75}, "added_cations_1e14_per_cm2": {"Nb": 5.44, "Sc": 1.81}, "method": "Learned potentials made this structure. NEP89 quenched the two films, and PET-MAD relaxed them, and then, with every mass set to 25 u, melted the middle of the stack at 5000 K, held it at 3200 K for 4.5 ps, cooled it to 1400 K in 9 ps and then to 100 K, and relaxed it. r²SCAN at 500 eV (PAW, Γ point, dipole correction) then relaxed it for up to 12 steps, towards 0.12 eV/Å. Atoms tagged 0 stayed where the potentials put them, and those tagged 2 moved as one body. The undoped stacks' and crystalline oxides' values were calculated beforehand in the DFT code, with the same PAW files. A threshold shift is the vacuum step of a blank, which is the same stack with a layer of HfO₂, less this stack's.", "check_against_measurements": "This method missed its check: for six elements, differences between mean shifts were 0.32 V off, where 0.25 was allowed and predicting no change gives 0.44. That supports a large change's direction, and not its size. The other quantities are unchecked. No measured shift was compared for Nb. Measured with Sc alone, in other stacks: −0.05 V for a whole film of its oxide, with fixed charge taken out (Adachi et al., ECS Transactions 11(4), 157, 2007).", "limits": "There is no silicon channel, gate metal or fixed charge, and the layer was put at the interface by hand. The potentials have no explicit long-range electrostatics. PET-MAD's energies favour large dipoles more than r²SCAN's do, so it probably exaggerates differences between layers. The slab's free faces can set its gap. The melt's height is fixed by an assumed volume for each oxide, which the added thickness mostly repeats.", "note": "This is one small glass. Its step scatters from glass to glass by 0.6 to 1.2 V, depending on the layer, so only the mean of many is a prediction. A state's shares are as the DFT code divides it among the atoms, and another division would give other shares.", "zero_of_the_shifts": "The blank only adds HfO₂ to HfO₂, which should shift nothing, yet its vacuum step lies 0.26 ± 0.05 V from that of the stack with no layer, for an unknown cause. So the zero of these shifts is unsure by about that much, and those from the blank were mostly more negative than the measured ones. This layer's mean shift is negative from the blank and positive from the stack with no layer, so the calculation doesn't show which way it moves a threshold.", "threshold_shift_of_all_cells_V": {"mean": -0.205, "standard_error": 0.066, "cells": 126, "mean_from_the_stack_with_no_layer": 0.056}, "r2SCAN": {"vacuum_step_hafnia_less_silica_eV": -1.333, "slab_gap_eV": 3.123, "highest_filled_state_shares": {"Si": 0.0, "O": 0.94, "Hf": 0.02, "Nb": 0.01, "Sc": 0.03}, "lowest_empty_state_shares": {"Si": 0.0, "O": 0.3, "Hf": 0.06, "Nb": 0.64, "Sc": 0.0}, "threshold_shift_V": 0.085, "largest_force_left_eV_per_angstrom": 0.1, "dopants": {"Nb": {"effective_coordination_number": 4.44, "oxygen_bond_angstrom": 1.909, "share_of_its_oxygens_on_Si": 0.26, "share_of_its_oxygens_on_Hf": 0.56}, "Sc": {"effective_coordination_number": 3.65, "oxygen_bond_angstrom": 1.978, "share_of_its_oxygens_on_Si": 0.0, "share_of_its_oxygens_on_Hf": 0.57}}, "Si_O_Si_bridges": 44, "oxygens_on_one_Si": 8, "O_O_bonds": 0}, "structure_from_the_learned_potentials": {"cell_angstrom": [10.5, 10.5, 29.0], "elements": "Si O O O O O O Si O Si O O Si O Si Si O O O O O O O Si O Si Si Si O Si O O Si O Si O O O Si Si O O O O O O Si Si O O O O O O Si Si O O O O O Si Si O O O O Si O Si O Si Hf O O Hf O O Hf Hf Hf O O Hf O O Hf O O O O O O Hf Hf O O Hf O O O O O O O O Hf O O Hf O O Hf Hf O O Hf O O O O O O Hf O Hf O O O Hf O O O Hf Hf Hf Hf O O O O O Hf Hf O O O Nb Nb O O O Nb Sc Nb Nb O O O O O O Nb O Sc O O O O O", "tags": "11101010101011101001100101010110001111101001011000011100110100110100000121111222111222112121221211121112111222122122121122212111121221212121222211111111111111111111111111", "positions_angstrom": [[4.637, 3.571, 12.245], [2.543, 10.245, 11.26], [10.475, 5.528, 13.841], [4.388, 4.452, 5.915], [2.513, 7.407, 11.405], [7.135, 4.186, 5.848], [1.582, 2.296, 11.515], [8.097, 5.47, 6.224], [5.645, 3.714, 10.976], [2.338, 1.19, 5.659], [6.376, 1.45, 9.636], [5.652, 2.505, 7.292], [5.554, 7.051, 9.463], [7.0, 6.298, 9.776], [9.65, 5.206, 12.495], [0.326, 8.301, 8.284], [8.17, 8.85, 11.453], [5.387, 7.601, 7.893], [7.51, 8.94, 6.826], [5.878, 10.014, 12.288], [3.739, 4.943, 12.174], [2.685, 3.723, 7.627], [7.8, 0.941, 7.417], [0.997, 3.564, 10.653], [9.202, 10.196, 5.271], [6.833, 2.66, 10.636], [0.176, 9.542, 5.602], [3.1, 5.898, 10.983], [9.549, 5.746, 5.523], [2.862, 1.368, 11.113], [9.484, 6.543, 11.578], [5.148, 8.707, 5.631], [6.307, 1.23, 8.064], [0.181, 9.492, 7.216], [1.831, 8.807, 10.868], [6.305, 5.703, 15.009], [9.581, 8.07, 9.319], [4.204, 6.209, 9.832], [7.389, 4.971, 8.939], [5.132, 10.328, 5.887], [7.301, 1.932, 11.986], [1.743, 5.409, 5.687], [5.978, 4.854, 8.129], [1.899, 4.928, 10.462], [0.517, 6.892, 7.494], [3.209, 1.692, 9.528], [6.642, 7.306, 14.865], [0.481, 6.482, 5.92], [0.49, 7.967, 5.134], [2.345, 2.781, 5.202], [3.814, 0.568, 5.342], [5.686, 8.162, 10.647], [1.605, 8.662, 9.256], [10.199, 4.06, 11.484], [2.765, 4.144, 6.057], [6.256, 7.944, 6.562], [7.831, 3.654, 9.777], [2.23, 5.948, 15.478], [8.501, 5.274, 7.799], [4.06, 2.031, 11.994], [6.557, 0.323, 5.224], [7.849, 10.387, 6.155], [6.583, 8.619, 11.931], [0.268, 8.919, 11.481], [1.267, 0.123, 5.03], [0.902, 2.871, 9.172], [5.297, 0.058, 7.513], [2.272, 2.344, 8.373], [1.971, 1.234, 7.243], [5.749, 4.013, 6.738], [7.004, 6.656, 5.944], [9.456, 8.018, 10.937], [9.972, 2.242, 23.535], [3.296, 3.646, 16.584], [6.913, 4.014, 20.152], [0.463, 5.72, 19.737], [2.057, 9.257, 18.424], [3.574, 3.991, 23.962], [2.132, 7.49, 22.44], [4.723, 5.739, 23.528], [3.082, 4.095, 18.447], [7.901, 7.536, 15.846], [1.816, 0.519, 20.331], [9.97, 5.741, 23.543], [5.972, 5.74, 21.943], [6.014, 0.489, 23.909], [0.423, 2.295, 19.774], [9.73, 4.04, 19.967], [8.823, 7.493, 23.97], [4.289, 2.646, 19.145], [8.826, 0.498, 23.97], [1.832, 4.035, 20.245], [8.824, 3.99, 23.965], [4.721, 9.237, 23.533], [0.495, 9.209, 19.752], [0.722, 9.235, 21.958], [2.635, 1.985, 14.264], [8.413, 4.02, 18.326], [4.748, 0.33, 19.945], [0.765, 3.993, 23.908], [4.456, 5.603, 18.657], [1.873, 2.245, 18.386], [9.881, 5.441, 17.831], [3.25, 9.238, 22.146], [0.089, 9.296, 14.353], [4.562, 9.056, 17.946], [3.228, 7.469, 18.758], [8.502, 2.243, 22.146], [0.766, 0.492, 23.908], [7.388, 7.492, 22.436], [7.412, 9.24, 18.303], [3.574, 7.49, 23.96], [9.973, 9.241, 23.545], [6.082, 5.94, 19.817], [8.501, 9.244, 22.159], [3.246, 5.74, 22.145], [9.524, 2.119, 15.714], [0.729, 2.24, 21.952], [3.515, 0.83, 16.819], [7.226, 0.41, 20.288], [0.72, 5.744, 21.956], [3.253, 2.239, 22.151], [6.015, 3.996, 23.908], [5.999, 2.078, 19.885], [3.575, 0.488, 23.964], [5.987, 9.185, 19.778], [9.904, 9.347, 17.914], [7.439, 2.206, 14.756], [1.932, 5.882, 18.308], [7.388, 0.493, 22.442], [1.897, 7.495, 20.307], [8.5, 5.743, 22.155], [6.014, 7.486, 23.904], [8.877, 7.421, 17.614], [7.385, 3.993, 22.436], [3.156, 0.624, 18.788], [4.721, 2.24, 23.541], [7.17, 7.553, 20.373], [5.975, 2.246, 21.958], [7.424, 5.904, 18.308], [0.764, 7.492, 23.918], [5.975, 9.236, 21.951], [2.136, 3.989, 22.435], [2.138, 0.489, 22.437], [4.678, 7.613, 20.092], [9.962, 1.685, 13.893], [7.927, 10.269, 13.856], [7.148, 4.098, 14.5], [8.472, 0.388, 18.337], [5.384, 8.151, 15.425], [0.035, 7.344, 16.395], [2.732, 9.043, 15.57], [0.587, 5.584, 15.696], [0.739, 9.358, 16.111], [6.562, 0.846, 13.527], [2.214, 2.205, 15.906], [8.315, 4.005, 16.122], [9.665, 2.335, 18.075], [7.222, 2.108, 18.324], [5.493, 3.458, 13.622], [8.194, 4.668, 13.065], [0.723, 0.925, 16.226], [4.354, 9.627, 16.013], [9.846, 0.473, 19.827], [9.829, 10.419, 13.127], [6.712, 7.624, 13.237], [0.614, 3.575, 15.901], [8.499, 0.549, 16.538], [5.236, 0.349, 14.825], [9.903, 7.452, 19.6]]}, "structure_after_r2SCAN": {"cell_angstrom": [10.5, 10.5, 29.0], "elements": "Si O O O O O O Si O Si O O Si O Si Si O O O O O O O Si O Si Si Si O Si O O Si O Si O O O Si Si O O O O O O Si Si O O O O O O Si Si O O O O O Si Si O O O O Si O Si O Si Hf O O Hf O O Hf Hf Hf O O Hf O O Hf O O O O O O Hf Hf O O Hf O O O O O O O O Hf O O Hf O O Hf Hf O O Hf O O O O O O Hf O Hf O O O Hf O O O Hf Hf Hf Hf O O O O O Hf Hf O O O Nb Nb O O O Nb Sc Nb Nb O O O O O O Nb O Sc O O O O O", "tags": "11101010101011101001100101010110001111101001011000011100110100110100000121111222111222112121221211121112111222122122121122212111121221212121222211111111111111111111111111", "positions_angstrom": [[4.608, 3.606, 12.196], [2.562, 10.264, 11.226], [10.478, 5.769, 13.694], [4.388, 4.452, 5.915], [2.471, 7.427, 11.408], [7.135, 4.186, 5.848], [1.574, 2.301, 11.462], [8.097, 5.47, 6.224], [5.615, 3.739, 10.92], [2.338, 1.19, 5.659], [6.389, 1.48, 9.629], [5.652, 2.505, 7.292], [5.557, 7.128, 9.467], [6.985, 6.35, 9.77], [9.655, 5.357, 12.378], [0.326, 8.301, 8.284], [8.171, 9.032, 11.343], [5.387, 7.601, 7.893], [7.51, 8.94, 6.826], [5.93, 10.237, 12.199], [3.723, 4.981, 12.157], [2.685, 3.723, 7.627], [7.8, 0.941, 7.417], [1.015, 3.602, 10.614], [9.202, 10.196, 5.271], [6.838, 2.727, 10.581], [0.176, 9.542, 5.602], [3.095, 5.94, 10.972], [9.549, 5.746, 5.523], [2.877, 1.386, 11.081], [9.464, 6.669, 11.446], [5.148, 8.707, 5.631], [6.307, 1.23, 8.064], [0.181, 9.492, 7.216], [1.825, 8.835, 10.849], [6.259, 5.937, 14.864], [9.54, 8.165, 9.255], [4.225, 6.29, 9.867], [7.378, 5.025, 8.932], [5.132, 10.328, 5.887], [7.435, 2.056, 11.901], [1.743, 5.409, 5.687], [5.978, 4.854, 8.129], [1.956, 4.932, 10.388], [0.517, 6.892, 7.494], [3.229, 1.705, 9.504], [6.596, 7.538, 14.712], [0.481, 6.482, 5.92], [0.49, 7.967, 5.134], [2.345, 2.781, 5.202], [3.814, 0.568, 5.342], [5.701, 8.327, 10.551], [1.617, 8.64, 9.24], [10.24, 4.177, 11.427], [2.765, 4.144, 6.057], [6.256, 7.944, 6.562], [7.843, 3.715, 9.757], [2.237, 6.332, 15.274], [8.501, 5.274, 7.799], [4.078, 2.053, 11.94], [6.557, 0.323, 5.224], [7.849, 10.387, 6.155], [6.588, 8.831, 11.818], [0.258, 9.029, 11.402], [1.267, 0.123, 5.03], [0.894, 2.873, 9.151], [5.297, 0.058, 7.513], [2.272, 2.344, 8.373], [1.971, 1.234, 7.243], [5.749, 4.013, 6.738], [7.004, 6.656, 5.944], [9.438, 8.16, 10.868], [9.926, 2.658, 23.278], [3.37, 4.035, 16.362], [6.885, 4.413, 19.902], [0.439, 6.116, 19.493], [2.049, 9.664, 18.183], [3.528, 4.406, 23.704], [2.085, 7.905, 22.183], [4.676, 6.155, 23.271], [3.073, 4.511, 18.203], [7.873, 7.825, 15.645], [1.788, 0.936, 20.073], [9.924, 6.157, 23.286], [5.926, 6.156, 21.686], [5.968, 0.904, 23.652], [0.411, 2.7, 19.527], [9.706, 4.443, 19.741], [8.776, 7.908, 23.713], [4.266, 3.053, 18.901], [8.779, 0.914, 23.713], [1.811, 4.446, 19.996], [8.777, 4.406, 23.708], [4.674, 9.652, 23.276], [0.484, 9.604, 19.504], [0.675, 9.65, 21.701], [2.683, 2.545, 14.023], [8.397, 4.404, 18.104], [4.73, 0.743, 19.686], [0.719, 4.408, 23.651], [4.439, 6.009, 18.424], [1.864, 2.666, 18.134], [9.875, 5.831, 17.601], [3.203, 9.654, 21.889], [0.268, 9.739, 14.108], [4.581, 9.421, 17.75], [3.215, 7.861, 18.524], [8.455, 2.658, 21.889], [0.719, 0.907, 23.651], [7.341, 7.907, 22.179], [7.39, 9.655, 18.053], [3.527, 7.905, 23.703], [9.926, 9.656, 23.288], [6.066, 6.349, 19.566], [8.454, 9.659, 21.902], [3.2, 6.155, 21.888], [9.598, 2.483, 15.51], [0.682, 2.656, 21.695], [3.524, 1.182, 16.577], [7.201, 0.822, 20.031], [0.674, 6.16, 21.699], [3.206, 2.654, 21.894], [5.968, 4.412, 23.651], [5.978, 2.486, 19.628], [3.528, 0.903, 23.707], [5.959, 9.589, 19.522], [9.898, 9.723, 17.708], [7.521, 2.467, 14.624], [1.906, 6.279, 18.046], [7.342, 0.908, 22.185], [1.874, 7.894, 20.053], [8.453, 6.158, 21.898], [5.967, 7.902, 23.647], [8.874, 7.806, 17.393], [7.339, 4.408, 22.179], [3.137, 1.061, 18.545], [4.674, 2.655, 23.284], [7.144, 7.967, 20.11], [5.928, 2.662, 21.701], [7.424, 6.289, 18.084], [0.718, 7.907, 23.661], [5.929, 9.651, 21.694], [2.09, 4.405, 22.178], [2.091, 0.904, 22.18], [4.651, 8.008, 19.864], [10.003, 2.048, 13.685], [8.038, 10.463, 13.761], [7.121, 4.333, 14.363], [8.464, 0.788, 18.111], [5.345, 8.399, 15.264], [0.02, 7.743, 16.165], [2.75, 9.331, 15.418], [0.606, 5.96, 15.53], [0.77, 9.735, 15.915], [6.677, 1.045, 13.448], [2.282, 2.61, 15.684], [8.324, 4.34, 15.936], [9.668, 2.726, 17.863], [7.207, 2.506, 18.064], [5.515, 3.543, 13.538], [8.182, 4.859, 12.927], [0.791, 1.313, 16.002], [4.373, 9.918, 15.836], [9.825, 0.869, 19.591], [9.884, 10.789, 12.906], [6.688, 7.818, 13.096], [0.657, 3.956, 15.752], [8.586, 0.899, 16.32], [5.3, 0.634, 14.708], [9.884, 7.84, 19.377]]}, "run_times": ["melt and quench of 2 cells with the learned potential PET-MAD, 64 runs (170 atoms): 2,147 to 6,907 s each on 4 vCPUs (AMD EPYC, Intel Xeon).", "r²SCAN relaxation, 126 runs (170 atoms): 148 to 974 s each on 16 vCPUs (AMD EPYC, Intel Xeon).", "HSE06 single point, 4 runs (170 atoms): 543 to 800 s each on 16 vCPUs (AMD EPYC, Intel Xeon)."]}